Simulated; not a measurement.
{"series": "Crystals of Ga with 3 ligands bound by 1 Cl, 1 ligand bound by 1 N", "what_changes": "the ligands, or the crystal's form", "about": "These values are gathered from the members' own records, and the series may have further members that aren't given here. A pair of members is compared in the methods that have both. The methods disagree on it if two put it in opposite orders, each by more than any stated margin, and it's otherwise too close to tell if one is within that margin. Signs are counted likewise. A percentage is null where the mean size is within the margin. Agreement between methods doesn't show that they're right.", "quantities": [{"quantity": "the static energy of sublimation, in kJ/mol", "methods_and_checks": ["Plane-wave PAW DFT in VASP 6.6.1, at 520 eV, without spin–orbit coupling. rev-vdW-DF2 relaxed the crystal, with its cell and in its starting symmetry unless a mode at Γ proved clearly unstable, and the free molecule. r²SCAN-D4, r²SCAN+rVV10 and, in all but the dearest crystals, PBE0-D4 are single points on those structures. The compound is taken to stay this crystal and to evaporate whole: melting, other crystal forms, the loss of a ligand and decomposition weren't calculated, so a value doesn't show that it can be sublimed. In a check against measurements, rev-vdW-DF2 met our marks for enthalpies and temperatures, but missed our mark for changes between like compounds. They're mostly halides, carbonyls, cyclopentadienyls and β-diketonates, with no amide or alkoxide. Some vibrations, single points and gases' shapes were redone after its first scores. On 69 measured crystals the enthalpy's mean error was 13% in rev-vdW-DF2, 13% in r²SCAN-D4, 19% in r²SCAN+rVV10 and 11% in PBE0-D4, with biases of +8%, +3%, +17% and +3%. Part of that is the measurements', as two of one compound differ by 13% on average, in the 39 that have several. In rev-vdW-DF2 the change between 92 like pairs was off by 14 kJ/mol (81% of its mean size), with the right sign in 40 of the 53 changes of 10 kJ/mol or more. On 29, the kelvins at which a measured pressure is reached were off by 8%, 12%, 8% and 12%, in that order of methods, and the pressures by a mean 1.0, 1.6, 1.0 and 1.7 powers of ten. For the 16 metal-organics, hypothetical packings included, log10 of the calculated pressure over the measured one averaged +1.2, +1.9, +0.1 and +2.4, and 9 M(acac)3's entropies of sublimation were 12 to 20% too high, which r²SCAN+rVV10's high enthalpies offset. Hypothetical packings were off by 24% in 25 enthalpies and 15% in 6 temperatures, in rev-vdW-DF2. The worst temperature, ZrBr4's, was off by -44%."], "members": [{"member": "Ga(NH3)Cl3 (NH3 is N) in Pbca, hypothetical, packed as its analogue in COD 1530734", "note": "A second DFT program, our DFT code, repeated 44 early crystals' static energies on the same structures. It differed by a mean 1.5% in r²SCAN+rVV10, but was always lower in rev-vdW-DF2: by 4 to 7% for compounds with carbon, and by up to 18% for halides.", "rev-vdW-DF2": 110.5, "r²SCAN-D4": 110.9, "r²SCAN+rVV10": 115.8, "PBE0-D4": 118.9}, {"member": "Ga(MeCN)Cl3 (MeCN is CC#N) in Pnma, COD 2216152", "rev-vdW-DF2": 112.0, "r²SCAN-D4": 113.3, "r²SCAN+rVV10": 118.3, "PBE0-D4": 119.6}, {"member": "Ga(py)Cl3 (py is c1ccncc1) in P2_1/c, COD 4330861", "rev-vdW-DF2": 114.0, "r²SCAN-D4": 112.2, "r²SCAN+rVV10": 118.2, "PBE0-D4": 120.0}, {"member": "Ga(C5H11N)Cl3 (C5H11N is C1CCNCC1) in P-1, COD 4330865", "rev-vdW-DF2": 116.0, "r²SCAN-D4": 107.9, "r²SCAN+rVV10": 116.6, "PBE0-D4": 113.6}, {"member": "Ga(C6H15N)Cl3 (C6H15N is CCN(CC)CC) in Pna2_1, hypothetical, packed as its analogue in COD 4330866", "rev-vdW-DF2": 113.0, "r²SCAN-D4": 103.6, "r²SCAN+rVV10": 114.4, "PBE0-D4": 104.9}, {"member": "Ga(C7H9N)Cl3 (C7H9N is Cc1cncc(C)c1) in P-1, COD 7013238", "note": "Free Ga(C7H9N)Cl3 has 1 mode under 15 cm⁻¹ in size. Unless it's only a group's turning, such a mode swings too far in the harmonic model, and each may overstate the pressure two to four times.", "rev-vdW-DF2": 123.7, "r²SCAN-D4": 118.6, "r²SCAN+rVV10": 126.9, "PBE0-D4": 123.9}], "agreement": {"margin": 2.0, "all methods": {"on_each_member's_sign": {"agree": 6, "disagree": 0}, "on_each_pair's_order": {"agree": 6, "disagree": 3, "too_close_to_tell": 6}}, "r²SCAN-D4 against rev-vdW-DF2": {"on_each_member's_sign": {"agree": 6, "disagree": 0}, "on_each_pair's_order": {"agree": 6, "disagree": 3, "too_close_to_tell": 6}, "mean_difference": -3.78, "mean_absolute_difference_as_percent_of_the_mean_size": 3.8, "mean_absolute_difference_in_changes_between_members_as_percent_of_their_mean_size": 104.2}, "r²SCAN+rVV10 against rev-vdW-DF2": {"on_each_member's_sign": {"agree": 6, "disagree": 0}, "on_each_pair's_order": {"agree": 7, "disagree": 0, "too_close_to_tell": 8}, "mean_difference": 3.5, "mean_absolute_difference_as_percent_of_the_mean_size": 3.0, "mean_absolute_difference_in_changes_between_members_as_percent_of_their_mean_size": 52.2}, "PBE0-D4 against rev-vdW-DF2": {"on_each_member's_sign": {"agree": 6, "disagree": 0}, "on_each_pair's_order": {"agree": 6, "disagree": 3, "too_close_to_tell": 6}, "mean_difference": 1.95, "mean_absolute_difference_as_percent_of_the_mean_size": 4.7, "mean_absolute_difference_in_changes_between_members_as_percent_of_their_mean_size": 149.7}}}, {"quantity": "the temperature at which the crystal's vapour pressure is 133 Pa, in K", "methods_and_checks": ["Plane-wave PAW DFT in VASP 6.6.1, at 520 eV, without spin–orbit coupling. rev-vdW-DF2 relaxed the crystal, with its cell and in its starting symmetry unless a mode at Γ proved clearly unstable, and the free molecule. r²SCAN-D4, r²SCAN+rVV10 and, in all but the dearest crystals, PBE0-D4 are single points on those structures. The compound is taken to stay this crystal and to evaporate whole: melting, other crystal forms, the loss of a ligand and decomposition weren't calculated, so a value doesn't show that it can be sublimed. Every method shares rev-vdW-DF2's harmonic vibrations. The crystal has no thermal expansion or disorder, which overstates the entropy of sublimation and the pressure. The gas is ideal, with one conformer and any mirror image. Above its melting point the real pressure is the liquid's, which is lower. In a check against measurements, rev-vdW-DF2 met our marks for enthalpies and temperatures, but missed our mark for changes between like compounds. They're mostly halides, carbonyls, cyclopentadienyls and β-diketonates, with no amide or alkoxide. Some vibrations, single points and gases' shapes were redone after its first scores. On 69 measured crystals the enthalpy's mean error was 13% in rev-vdW-DF2, 13% in r²SCAN-D4, 19% in r²SCAN+rVV10 and 11% in PBE0-D4, with biases of +8%, +3%, +17% and +3%. Part of that is the measurements', as two of one compound differ by 13% on average, in the 39 that have several. In rev-vdW-DF2 the change between 92 like pairs was off by 14 kJ/mol (81% of its mean size), with the right sign in 40 of the 53 changes of 10 kJ/mol or more. On 29, the kelvins at which a measured pressure is reached were off by 8%, 12%, 8% and 12%, in that order of methods, and the pressures by a mean 1.0, 1.6, 1.0 and 1.7 powers of ten. For the 16 metal-organics, hypothetical packings included, log10 of the calculated pressure over the measured one averaged +1.2, +1.9, +0.1 and +2.4, and 9 M(acac)3's entropies of sublimation were 12 to 20% too high, which r²SCAN+rVV10's high enthalpies offset. Hypothetical packings were off by 24% in 25 enthalpies and 15% in 6 temperatures, in rev-vdW-DF2. The worst temperature, ZrBr4's, was off by -44%."], "members": [{"member": "Ga(NH3)Cl3 (NH3 is N) in Pbca, hypothetical, packed as its analogue in COD 1530734", "note": "A second DFT program, our DFT code, repeated 44 early crystals' static energies on the same structures. It differed by a mean 1.5% in r²SCAN+rVV10, but was always lower in rev-vdW-DF2: by 4 to 7% for compounds with carbon, and by up to 18% for halides.", "rev-vdW-DF2": 435.0, "r²SCAN-D4": 437.0, "r²SCAN+rVV10": 457.0, "PBE0-D4": 470.0}, {"member": "Ga(MeCN)Cl3 (MeCN is CC#N) in Pnma, COD 2216152", "rev-vdW-DF2": 437.0, "r²SCAN-D4": 442.0, "r²SCAN+rVV10": 463.0, "PBE0-D4": 468.0}, {"member": "Ga(C5H11N)Cl3 (C5H11N is C1CCNCC1) in P-1, COD 4330865", "rev-vdW-DF2": 445.0, "r²SCAN-D4": 412.0, "r²SCAN+rVV10": 447.0, "PBE0-D4": 435.0}, {"member": "Ga(C7H9N)Cl3 (C7H9N is Cc1cncc(C)c1) in P-1, COD 7013238", "note": "Free Ga(C7H9N)Cl3 has 1 mode under 15 cm⁻¹ in size. Unless it's only a group's turning, such a mode swings too far in the harmonic model, and each may overstate the pressure two to four times.", "rev-vdW-DF2": 416.0, "r²SCAN-D4": 397.0, "r²SCAN+rVV10": 427.0, "PBE0-D4": 416.0}], "agreement": {"margin": 5.0, "all methods": {"on_each_member's_sign": {"agree": 4, "disagree": 0}, "on_each_pair's_order": {"agree": 3, "disagree": 2, "too_close_to_tell": 1}}, "r²SCAN-D4 against rev-vdW-DF2": {"on_each_member's_sign": {"agree": 4, "disagree": 0}, "on_each_pair's_order": {"agree": 3, "disagree": 2, "too_close_to_tell": 1}, "mean_difference": -11.2, "mean_absolute_difference_as_percent_of_the_mean_size": 3.4, "mean_absolute_difference_in_changes_between_members_as_percent_of_their_mean_size": 151.7}, "r²SCAN+rVV10 against rev-vdW-DF2": {"on_each_member's_sign": {"agree": 4, "disagree": 0}, "on_each_pair's_order": {"agree": 3, "disagree": 2, "too_close_to_tell": 1}, "mean_difference": 15.2, "mean_absolute_difference_as_percent_of_the_mean_size": 3.5, "mean_absolute_difference_in_changes_between_members_as_percent_of_their_mean_size": 93.3}, "PBE0-D4 against rev-vdW-DF2": {"on_each_member's_sign": {"agree": 4, "disagree": 0}, "on_each_pair's_order": {"agree": 3, "disagree": 2, "too_close_to_tell": 1}, "mean_difference": 14.0, "mean_absolute_difference_as_percent_of_the_mean_size": 4.4, "mean_absolute_difference_in_changes_between_members_as_percent_of_their_mean_size": 186.5}}}]}